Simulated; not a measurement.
{"formula": "BaAu2Ga2Sn", "space_group": "P-3m1", "property": "relaxed structure and formation energy", "method": {"name": "r²SCAN", "program": "dft", "known_error": "On alloys and other crystals with few anions or none in our tests, it missed measured formation enthalpies by 0.05 eV per atom and volumes by 1.5% on average. Its competing phases and elements may have used any of our builds. Put on one zero, their energies agreed within 0.13 meV per atom in nine of ten, but about one magnetic run in fifty ended in another state."}, "notes": ["A learned potential took the relaxation's first steps, and DFT finished it. No distortion of lower symmetry was looked for, except any that an order of spins or orbitals brings, so the crystal may be unstable against one.", "The values with spin–orbit coupling rest on a further run, with no atom moved. All the others leave it out.", "The hull is built from a list of measured and predicted phases of these elements, in the same method. Most of those were relaxed by a learned potential and then loosely by DFT, which in a few left the potential's cell as it was.", "In our tests the cohesive energies of 22 transition metals missed by 0.4 eV per atom on average, and a compound carries its elements' errors in proportion.", "The states at the Fermi level are averaged over about 0.1 eV.", "The formation energy is relative to bcc Ba, fcc Au, α-Ga and grey Sn.", "Our list of phases has no other structure of this formula, so none was compared.", "r²SCAN puts grey tin, the reference for Sn, about 0.1 eV per atom too far below white tin, the metal (against the real difference in Mehl et al., arXiv:2010.07168). So a metal's formation energy can be about 0.1 eV too high for each Sn atom, as our fit to measured intermetallics also finds, with a wide scatter. That changes its energy above the hull only where elemental Sn is a competing phase."], "structure": {"cell": {"a": 4.526, "c": 8.094}, "sites": [["Ba", "1a", 0, 0, 0], ["Au", "2d", "1/3", "2/3", 0.318], ["Ga", "2d", "1/3", "2/3", 0.7294], ["Sn", "1b", 0, 0, 0.5]], "relaxed_in": "r²SCAN", "before_relaxation": {"source": "a calculated one from the Alexandria database", "space_group": "P-3m1", "cell": {"a": 4.641, "c": 7.934}, "sites": [["Ba", "1a", 0, 0, 0], ["Au", "2d", "1/3", "2/3", 0.315], ["Ga", "2d", "1/3", "2/3", 0.7212], ["Sn", "1b", 0, 0, 0.5]]}}, "values": {"formation_energy_eV_per_atom": -0.439, "energy_above_hull_meV_per_atom": 120, "cohesive_energy_eV_per_atom": 3.41, "band_gap_eV": 0.0, "states_at_fermi_level_per_eV_per_atom": 0.39, "unenhanced_sommerfeld_coefficient_mJ_per_K2_per_mol_of_atoms": 0.92, "density_g_per_cm3": 9.13, "volume_Å3_per_atom": 23.93, "magnetic_order": "none", "formation_energy_with_spin_orbit_eV_per_atom": -0.448, "band_gap_with_spin_orbit_eV": 0.0, "states_at_fermi_level_with_spin_orbit_per_eV_per_atom": 0.39, "dimensions_of_bonding": 3, "is_polar": false, "nearest_neighbours_Å": {"Au–Ga": 2.64, "Au–Sn": 3.0, "Ba–Ga": 3.41}, "neighbours": {"Ba": "6 Ga at 3.41 Å and 6 Au at 3.67 Å", "Au": "4 Ga (3 at 2.64 and 1 at 3.33 Å), 3 Sn at 3.00 Å and 3 Ba at 3.67 Å", "Ga": "4 Au (3 at 2.64 and 1 at 3.33 Å), 3 Sn at 3.21 Å and 3 Ba at 3.41 Å", "Sn": "6 Au at 3.00 Å and 6 Ga at 3.21 Å"}, "shortest_distances_of_other_pairs_Å": {"Au–Au": 3.94}, "lowest_mixture_of_other_formulas": [{"formula": "BaAu2Sn2", "space_group": "P4/nmm", "share_of_atoms": 0.417, "formation_energy_eV_per_atom": -0.641}, {"formula": "BaAuGa3", "space_group": "Cmcm", "share_of_atoms": 0.278, "formation_energy_eV_per_atom": -0.594, "structure_is_by_analogy": true}, {"formula": "BaAu3Ga4", "space_group": "P4/mmm", "share_of_atoms": 0.222, "formation_energy_eV_per_atom": -0.485, "structure_is_from": "Alexandria"}, {"formula": "AuGa2", "space_group": "Fm-3m", "share_of_atoms": 0.083, "formation_energy_eV_per_atom": -0.225, "structure_is_from": "the Materials Project"}], "energy_above_that_mixture_meV_per_atom": 120}, "notes_on_the_results": {"notes": ["No lower state came from starting with parallel spins."]}, "run_times": {"relaxation_and_ground_state": ["The learned potential PET-MAD, first guess at the structure, which DFT may not use (6 atoms): 10 s on 4 vCPUs (AMD EPYC).", "r²SCAN single point, 5 runs (6 atoms): from 10 s (75 k-points, spin-polarised) to 20 s (726 k-points) on 4 vCPUs (Intel Xeon), summing to 70 s.", "r²SCAN relaxation (6 atoms, 320 k-points, 6 steps): 21 s on 4 vCPUs (Intel Xeon).", "r²SCAN relaxation (6 atoms, 726 k-points, 5 steps): 15 s on 16 vCPUs (Intel Xeon).", "r²SCAN single point with band energies (6 atoms, 375 k-points, bands at 208 k-points): 24 s on 4 vCPUs (Intel Xeon).", "r²SCAN single point with density of states (6 atoms, 196 k-points, 1,568-point k-mesh for the density of states): 13 s on 4 vCPUs (Intel Xeon).", "r²SCAN+SOC single point with density of states (6 atoms, 196 k-points, 1,568-point k-mesh for the density of states): 30 s on 16 vCPUs (Intel Xeon).", "Together these used 21 vCPU-minutes."]}}